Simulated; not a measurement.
{"formula": "Y2CuSn4", "space_group": "Amm2", "property": "orbital make-up of the electronic states", "method": {"name": "r²SCAN, with Löwdin's projections of the states", "program": "our DFT code", "known_error": "In our tests on 61 crystals, our DFT code and VASP agreed within 0.05 eV on a centre and 1 point on a share nine times in ten, but another choice of orbitals often changes a share by 10 to 60% of itself, and typically moves a centre by 0.1 eV, or by 0.3 for an early metal's d and 0.7 for a metal's p."}, "notes": ["Our DFT code projects the states on free atoms' orbitals, made orthogonal by Löwdin's method, and our own script averages over energy, so counts and shares are approximate.", "A shell's centre is the mean energy of the middle 80% of its filled states, over all its element's atoms, and its marks are the means around their 10% and 90% points. Its count includes its share of the bonds, so a formally empty shell has one too.", "Energies are from the Fermi level, and states are counted down to −12 eV, or −17 for Y 4d, Sn 5s and Sn 5p. A shell may have gaps between its marks, so its centre is a mean and needn't be a level. Weight in a distant band can pull a mark far out, and the centre too.", "Densities of states are of both spins, and are converged to about 5%, except beside narrow peaks and in dips. Those at the Fermi level are averaged over about 0.1 eV, so beside a steep edge they take in its tail.", "The rest of the states lies in shells that aren't named, such as most elements' outer s, or in no orbital, as between the atoms. Most metals' empty p shells aren't projected on, so their neighbours' counts and shares take in part of that weight.", "The d shell of Y is wide enough to take in part of the neighbours' states, so its weight in the filled states and at the Fermi level can be too high.", "These states are calculated without spin–orbit coupling, which would split Sn 5p.", "The remaining notes are on the crystal's structure and ground state.", "r²SCAN puts grey tin, the reference for Sn, about 0.1 eV per atom too far below white tin, the metal (against the real difference in Mehl et al., arXiv:2010.07168). So a metal's formation energy can be about 0.1 eV too high for each Sn atom, as our fit to measured intermetallics also finds, with a wide scatter. That changes its energy above the hull only where elemental Sn is a competing phase."], "structure": {"cell": {"a": 4.342, "b": 4.353, "c": 18.091}, "sites": [["Y", "2a", 0, 0, 0], ["Y", "2b", 0.5, 0, 0.2129], ["Cu", "2a", 0, 0, 0.7813], ["Sn", "2a", 0, 0, 0.364], ["Sn", "2a", 0, 0, 0.645], ["Sn", "2b", 0.5, 0, 0.5426], ["Sn", "2b", 0.5, 0, 0.8629]], "relaxed_in": "r²SCAN", "starting_structure": "a guess, made by putting other elements into another crystal's structure, and relaxing or resizing it with learned potentials"}, "values": {"filled_shells": {"Y 4d": {"electrons_per_atom": 2.2, "centre_eV": -2.23, "lower_mark_eV": -7.0, "upper_mark_eV": -0.4}, "Cu 3d": {"electrons_per_atom": 9.7, "centre_eV": -3.69, "lower_mark_eV": -4.4, "upper_mark_eV": -2.6}, "Sn 5s": {"electrons_per_atom": 1.4, "centre_eV": -7.62, "lower_mark_eV": -10.1, "upper_mark_eV": -2.9}, "Sn 5p": {"electrons_per_atom": 2.8, "centre_eV": -3.01, "lower_mark_eV": -7.1, "upper_mark_eV": -0.9}}, "states_at_the_fermi_level_per_eV_per_atom": 0.29, "mean_states_per_eV_per_atom_in_ranges_from_the_fermi_level": {"−1.5 to 0 eV": 0.49, "−0.3 to 0 eV": 0.41, "0 to 0.3 eV": 0.22, "0 to 1.5 eV": 0.36}, "shares_at_the_fermi_level_percent": {"Y 4d": 45, "Sn 5p": 40, "Sn 5s": 6, "Cu 3d": 4, "the rest": 4}, "states_at_the_fermi_level_per_eV_per_atom_of_its_element": {"Y 4d": 0.45, "Cu 3d": 0.09, "Sn 5s": 0.029, "Sn 5p": 0.2}}, "ground_state": {"method": "r²SCAN", "program": "our DFT code", "energy_above_hull_meV_per_atom": 50, "magnetic_order": "none"}, "notes_on_the_results": {"notes": ["Within 1.5 eV of the Fermi level the density of states, per eV and atom and averaged over about 0.1 eV, is highest (0.75) at −1.45 eV. Within 1.5 eV of the Fermi level it is lowest (0.20) at +0.25 eV."]}, "run_times": {"this_property": ["Our DFT code, r²SCAN single point with density of states (7 atoms, 648 k-points, 3,840-point k-mesh for the density of states): 1.7 min on 16 vCPUs (Intel Xeon)."]}}